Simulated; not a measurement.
{"formula": "KGa3", "space_group": "I-4m2", "property": "lattice thermal conductivity", "of": {"temperature_K": 600}, "method": {"name": "the phonons' Boltzmann equation with three-phonon, four-phonon and isotope scattering, and wave-like tunnelling between branches, on forces from r²SCAN", "program": "The DFT code, phono3py 4.13 and FourPhonon 1.3, with our own scripts for the force constants", "known_error": "In our test of r²SCAN near 300 K on 7 crystals with such strongly damped phonons, it was typically a factor of 1.4 from the measured value, and mostly too low."}, "notes": ["The conductivity is a mean over directions, for the perfect lattice as it is at 0 K, whether or not that survives to this temperature.", "The force constants were fitted to the forces in 118 randomly displaced supercells, with Born charges found by perturbation theory with r²SCAN.", "The strongest bonds set the cubic forces' share, which says little of a loosely held atom.", "The carriers' medians are weighted by the heat that each mode carries, and that of the free path needn't be the product of the other two. These medians follow whichever modes still carry the heat, so more scattering can raise them.", "Branches are counted from the lowest at each wavevector.", "The phonons' mesh has 810 wavevectors, and a listed mode's share of the heat is that of all its equivalent wavevectors together. The modes nearest Γ also stand for the longer waves that the mesh misses, so their shares, and those of the lowest frequencies, depend on the mesh.", "Tunnelling between branches is in the conductivity, and is left out of the shares of the heat and of the medians.", "An element's sites are numbered in the order in which the structure lists them.", "Wavevectors q are in the reciprocal axes of the conventional cell."], "caution": "Some of these results are doubtful; see the notes after them.", "values": {"conductivity_W_per_m_K": 0.75, "conductivity_by_axis_W_per_m_K": {"a": 0.73, "b": 0.73, "c": 0.78}, "isotopically_pure_conductivity_W_per_m_K": 0.75, "conductivity_in_100_nm_grains_W_per_m_K": 0.66, "frequency_below_which_heat_is_carried_in_100_nm_grains_cm-1": {"50%": 37, "90%": 92}, "percent_of_heat_by_the_lowest_three_branches_in_100_nm_grains": 83, "lattice_thermal_diffusivity_mm2_per_s": 0.44, "isochoric_heat_capacity_MJ_per_m3_K": 1.72, "heat_carriers": {"median_free_path_nm": 11, "median_speed_km_per_s": 2.3, "median_lifetime_ps": 4.4, "percent_of_heat_capacity_that_carries_half_the_heat": 0.53}, "frequency_below_which_heat_is_carried_cm-1": {"50%": 34, "90%": 82}, "percent_of_heat_by_frequency_cm-1": {"0 to 20": 15, "20 to 40": 46, "40 to 60": 24, "60 to 80": 5, "80 to 100": 4, "100 to 120": 2, "over 120": 5}, "percent_of_heat_by_branch": {"1": 26, "2": 29, "3": 31, "4": 1, "5": 1, "6": 1, "7 to 36": 12}, "modes_that_carry_the_most_heat": [{"branch": 3, "at": "q = (1/9, 0, 1/5)", "equivalent_wavevectors": 8, "frequency_cm-1": 31, "speed_km_per_s": 4.0, "lifetime_ps": 8.1, "percent_of_heat": 5.8}, {"branch": 3, "at": "q = (0, 0, 1/5)", "equivalent_wavevectors": 2, "frequency_cm-1": 20, "speed_km_per_s": 4.4, "lifetime_ps": 22, "percent_of_heat": 4.1}, {"branch": 3, "at": "q = (1/9, 0, 0)", "equivalent_wavevectors": 4, "frequency_cm-1": 26, "speed_km_per_s": 4.2, "lifetime_ps": 8.5, "percent_of_heat": 4.1}, {"branch": 2, "at": "q = (1/9, 0, 0)", "equivalent_wavevectors": 4, "frequency_cm-1": 15, "speed_km_per_s": 2.5, "lifetime_ps": 23, "percent_of_heat": 3.9}, {"branch": 2, "at": "q = (1/9, 0, 1/5)", "equivalent_wavevectors": 8, "frequency_cm-1": 20, "speed_km_per_s": 2.5, "lifetime_ps": 11, "percent_of_heat": 3.1}, {"branch": 3, "at": "q = (1/9, 1/9, 1/5)", "equivalent_wavevectors": 8, "frequency_cm-1": 37, "speed_km_per_s": 3.7, "lifetime_ps": 5.2, "percent_of_heat": 2.8}, {"branch": 1, "at": "q = (1/9, 0, 1/5)", "equivalent_wavevectors": 8, "frequency_cm-1": 14, "speed_km_per_s": 2.1, "lifetime_ps": 12, "percent_of_heat": 2.2}, {"branch": 3, "at": "q = (1/9, 0, 2/5)", "equivalent_wavevectors": 8, "frequency_cm-1": 45, "speed_km_per_s": 3.7, "lifetime_ps": 4.5, "percent_of_heat": 2.1}], "heat_capacity_weighted_anharmonic_linewidth_percent_of_frequency": 6.6, "cubic_forces_at_classical_thermal_displacements_percent_of_harmonic": 30, "four_phonon_percent_of_heat_carrying_phonons_scattering": 14, "tunnelling_percent_of_conductivity": 30}, "structure": {"cell": {"a": 6.232, "c": 14.716}, "sites": [["K", "2a", 0, 0, 0], ["K", "4f", 0, 0.5, 0.1264], ["Ga", "2b", 0, 0, 0.5], ["Ga", "8i", 0.2058, 0, 0.2219], ["Ga", "8i", 0.3061, 0, 0.3923]], "relaxed_in": "r²SCAN", "starting_structure": "a measured one from the Crystallography Open Database"}, "ground_state": {"method": "r²SCAN", "program": "dft", "energy_above_hull_meV_per_atom": 0, "magnetic_order": "none"}, "notes_on_the_results": {"notes": ["The conductivity would be 13% higher without four-phonon scattering, and unchanged in the relaxation-time approximation.", "Our own correction for the longest sound waves, which phono3py's mesh samples poorly, gives 10% of the conductivity.", "The grains' walls are taken to scatter every phonon. The conductivity in grains includes 0.23 W/(m K) of tunnelling, which was calculated again with the walls' scattering added to the modes' widths.", "Tunnelling isn't calculated again for the mean values without four-phonon scattering and with one isotope of each element, but is held at 0.23 W/(m K).", "By the fitted force constants, the lowest optical mode at Γ is 64 cm⁻¹, with 55% of its kinetic energy on K (30% on K2 and 25% on K1) and 45% on Ga (23% on Ga2 and 18% on Ga3); and the lowest mode of the waves that double the cell, at q = (1/2, 0, 1/2), is 41 cm⁻¹, moving the atoms mostly perpendicular to c, with 88% of its kinetic energy on Ga (47% on Ga3 and 28% on Ga2) and 12% on K. A mode can be low because its atoms are heavy, so these shares needn't show which atom is held most loosely.", "At 600 K its phonons are strongly damped. Heat then also shifts their frequencies, which is left out, and can change the value by a third or more.", "A separate calculation of its harmonic spectrum, by frozen waves, found no imaginary mode at its own wavevectors.", "The remaining notes are on the crystal's structure and ground state.", "In r²SCAN, a gap as narrow as this crystal's is often half the real one, or less."]}, "run_times": {"this_property": ["Drawing of randomly displaced supercells: 1 s on 4 vCPUs (Intel Xeon).", "r²SCAN single point, 70 runs: from 25 s (36 atoms, 18 k-points) to 3.8 min (60 atoms, 16 k-points) on 4 vCPUs, summing to 1.7 h.", "r²SCAN single point, 9 runs: from 3 s (60 atoms, 12 k-points) to 3 s (48 atoms, 18 k-points) on one H100 GPU, summing to 30 s.", "r²SCAN single point, 43 runs: from 10 s (36 atoms, 18 k-points) to 62 s (60 atoms, 18 k-points) on 16 vCPUs, summing to 18 min.", "r²SCAN DFPT permittivity and Born charges with their ground state (12 atoms, 147 k-points, 588-point k-mesh for the density and further k-points of its own for the field's response): 7.6 min on 4 vCPUs (Intel Xeon 6975P-C).", "phono3py and FourPhonon, phonon Boltzmann transport with three-phonon scattering and randomly sampled four-phonon processes, after a fit of force constants to given forces (12 atoms, 810 three-phonon q-points): 7.0 min on 16 vCPUs (AMD EPYC).", "Together these used 14 vCPU-hours and 30 s of an H100."]}}